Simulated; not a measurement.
{"formula": "SrAg4Br8", "space_group": "R-3m", "property": "relaxed structure and formation energy", "method": {"name": "r²SCAN+rVV10", "program": "dft"}, "notes": ["A learned potential took the relaxation's first steps, and DFT finished it. No distortion of lower symmetry was looked for, except any that an order of spins or orbitals brings, so the crystal may be unstable against one.", "The hull is built from a list of measured and predicted phases of these elements, in the same method. Most of those were relaxed by a learned potential and then loosely by DFT, which in a few left the potential's cell as it was.", "In our tests the cohesive energies of 22 transition metals missed by 0.4 eV per atom on average, and a compound carries its elements' errors in proportion.", "The states at the Fermi level are averaged over about 0.1 eV.", "A label such as Ag1 counts that element's sites, in the structure's order.", "The formation energy is relative to fcc Ag, fcc Sr (ferromagnetic in r²SCAN+rVV10, unlike the real metal; the moments lower that metal by about 8 meV per Sr atom) and solid Br₂.", "Our list of phases has no other structure of this formula, so none was compared.", "Without a U, r²SCAN+rVV10 can turn an insulating oxide or halide with moments into a metal.", "r²SCAN+rVV10 can give a metal moments that are too large, or that the real one lacks, and can choose the wrong order."], "values": {"formation_energy_eV_per_atom": -0.766, "energy_above_hull_meV_per_atom": 79, "cohesive_energy_eV_per_atom": 2.8, "band_gap_eV": 0.0, "states_at_fermi_level_per_eV_per_atom": 0.91, "unenhanced_sommerfeld_coefficient_mJ_per_K2_per_mol_of_atoms": 2.14, "density_g_per_cm3": 4.96, "volume_Å3_per_atom": 29.82, "magnetic_order": "ferromagnetic", "kind_of_order_is_decided_in_this_method": true, "net_moment_μB_per_formula_unit": 1.95, "dimensions_of_bonding": 3, "is_polar": false, "nearest_neighbours_Å": {"Ag–Br": 2.7, "Sr–Br": 3.0}, "neighbours": {"Ag1": "6 Br at 2.79 Å [AgBr₆ octahedron]", "Ag2": "6 Br (2 at 2.70 and 4 at 2.86 Å) [AgBr₆ octahedron]", "Sr": "6 Br at 3.00 Å [SrBr₆ octahedron, angles 86 to 94°]", "Br1": "3 Ag at 2.70 Å", "Br2": "3 Ag (1 at 2.79 and 2 at 2.86 Å) and 1 Sr at 3.00 Å"}, "lowest_mixture_of_other_formulas": [{"formula": "Ag3Br4", "space_group": "C2/m", "share_of_atoms": 0.718, "formation_energy_eV_per_atom": -0.397, "structure_is_by_analogy": true}, {"formula": "SrBr2", "space_group": "P4/n", "share_of_atoms": 0.231, "formation_energy_eV_per_atom": -2.424, "structure_is_from": "the Materials Project"}, {"formula": "Br2", "share_of_atoms": 0.051}], "energy_above_that_mixture_meV_per_atom": 79}, "structure": {"cell": {"a": 8.012, "c": 20.917}, "sites": [["Ag", "3a", 0, 0, 0], ["Ag", "9e", 0.5, 0, 0], ["Sr", "3b", 0, 0, 0.5], ["Br", "6c", 0, 0, 0.2671], ["Br", "18h", 0.1628, 0.8372, 0.0784]], "relaxed_in": "r²SCAN+rVV10", "before_relaxation": {"source": "a calculated one from the Alexandria database", "space_group": "R-3m", "cell": {"a": 8.194, "c": 21.563}, "sites": [["Ag", "3a", 0, 0, 0], ["Ag", "9e", 0.5, 0, 0], ["Sr", "3b", 0, 0, 0.5], ["Br", "6c", 0, 0, 0.2704], ["Br", "18h", 0.1657, 0.8343, 0.0763]]}}, "notes_on_the_results": {"notes": ["Through its 6 Br, Ag1 shares edges with 6 Ag, and corners with 6 Sr. Through its 6 Br, Ag2 shares edges with 6 Ag and 2 Sr. Through its 6 Br, Sr shares edges with 6 Ag, and corners with 6 Ag."], "on_the_method": {"known_error": "On compounds with a large volume per atom in our tests, it missed measured formation enthalpies by 0.06 eV per atom and volumes by 1.7% on average. Its competing phases and elements may have used any of our builds. Put on one zero, their energies agreed within 0.13 meV per atom in nine of ten, but about one magnetic run in fifty ended in another state."}}, "run_times": {"relaxation_and_ground_state": ["The learned potential PET-MAD, first guess at the structure, which DFT may not use (13 atoms): 12 s on 4 vCPUs (AMD EPYC).", "r²SCAN+rVV10 single point, 4 runs (13 atoms): from 12 s (4×4×4 k-mesh, light settings) to 34 s (4×4×4 k-mesh, spin-polarised, light settings) on 4 vCPUs (Intel Xeon), summing to 90 s.", "r²SCAN+rVV10 single point, 7 runs (spin-polarised): from 7 s (13 atoms, 6×6×6 k-mesh) to 36 s (26 atoms, 32 k-points, light settings) on 16 vCPUs, summing to 2.0 min.", "r²SCAN+rVV10 relaxation (13 atoms, 100 k-points, spin-polarised, 6 steps): 8 s on 16 vCPUs (AMD EPYC).", "r²SCAN+rVV10 single point with band energies, 2 runs (13 atoms, 6×6×6 k-mesh, spin-polarised): 19 s (bands at 6 k-points) and 46 s (bands at 65 k-points) on 16 vCPUs (Intel Xeon).", "Together these used 59 vCPU-minutes."]}}